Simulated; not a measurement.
{"formula": "CdZnTe2", "space_group": "I-42d", "property": "point defect", "of": {"defect": "N on Te's site"}, "method": {"name": "r²SCAN+rVV10 supercell at one k-point, searched from several starting structures in PBEsol, corrected for its size, and set against HSE06's band edges", "program": "VASP 6.6.1, with our DFT code for the band edges and the permittivity, and pydefect 0.10.1 for the correction", "known_error": "Twenty-four acceptors' levels were 0.26 eV from measured ones on average, and mostly too deep; formation energies were 0.5 eV off for Schottky and Frenkel pairs, nearly all in halides, and a like calculation of neutral oxygen vacancies was 0.8 eV off."}, "notes": ["Charges from +1 to −1 were calculated, in a supercell of 48 atoms whose images lie 11.8 Å apart. There, at one mean-value k-point, away from Γ, VASP relaxed eight defect structures with PBEsol, and then, with r²SCAN+rVV10, the best at each charge that the defect held. A relaxation stops, often at its first step in the second functional, once it is predicted to gain under 4 meV more in the first or 8 meV in the second, and that gain is counted. One that runs out of steps may have up to 50 meV left. The size correction (after Kumagai and Oba) uses a static permittivity of 10.4 to 10.6 by axis.", "N₂ is taken as no richer than at 1000 K and 1 bar, and all else is at 0 K.", "Only the nearest neighbours are listed, so longer bonds may be left out.", "The remaining notes are on the crystal's structure and ground state.", "Only estimates put some other structures of this formula higher, so one may still be lower. They rest partly on a stored DFT result in VASP's r²SCAN+rVV10, shifted by a fit to the scale of our DFT code's r²SCAN+rVV10, and partly on a structure that a learned potential relaxed, and DFT didn't.", "The gap in r²SCAN+rVV10 is typically 20 to 30% too narrow, by our tests.", "With spin–orbit coupling a gap in r²SCAN+rVV10 is usually too narrow, so it needn't be nearer the real one than the gap without."], "values": {"host_band_gap_eV": 1.88, "stable_charges": [0, -1], "transition_levels": [{"charges": "0/-1", "above_valence_band_eV": 0.05, "below_conduction_band_eV": 1.83, "kind": "shallow acceptor"}], "formation_energy_with_fermi_level_at_valence_band_top_eV": {"+1": 3.77, "0": 3.09, "-1": 3.15}, "formation_energy_with_fermi_level_in_mid_gap_eV": 2.21, "growth_for_these_energies": {"favours_the_defect": "most", "chemical_potentials_from_elements_at_0_K_eV": {"N": -1.03, "Te": -1.03}, "in_equilibrium_with": ["elemental Cd", "N₂ gas at 1000 K and 1 bar", "solid ZnTe from the Materials Project"]}}, "structure": {"cell": {"a": 6.321, "c": 12.476}, "sites": [["Cd", "4a", 0, 0, 0], ["Zn", "4b", 0, 0, 0.5], ["Te", "8d", 0.2745, 0.25, 0.125]], "relaxed_in": "r²SCAN+rVV10", "starting_structure": "a calculated one from the Materials Project"}, "ground_state": {"method": "r²SCAN+rVV10", "program": "our DFT code", "energy_above_hull_meV_per_atom": 4, "magnetic_order": "none"}, "notes_on_the_results": {"notes": ["Aligned by the mean electrostatic potential, HSE06's valence-band top lies 0.24 eV below r²SCAN+rVV10's, and its conduction-band bottom 0.19 eV above r²SCAN+rVV10's, whose gap is 1.45 eV with the supercell's settings. These values leave out spin–orbit coupling, which narrows the ground state's gap by 0.26 eV. Unless it is said below, a deep level stays put while those edges move, so its depth changes by that edge's shift.", "The level (0/−1) is shallow: no deeper state of its hole was found by a search that began in PBEsol, and a hydrogen-like model with a calculated band mass of 0.43 free-electron masses binds it by roughly 0.053 eV. No positive state was found to be stable in the gap (though the crossing (+1/−1) lies only 0.31 eV inside the valence band).", "At a charge of −1, it has 2 Zn at 1.96 Å and 2 Cd at 2.23 Å, where Te had 2 Zn at 2.64 Å and 2 Cd at 2.82 Å.", "At a charge of +1 it or the atoms near it can rearrange, but the best such structure that was found misses being stable by 0.68 eV where it comes nearest: it has 2 Zn at 2.00 Å, 1 Te at 2.18 Å and 1 Cd at 2.30 Å, where Te had 2 Zn at 2.64 Å and 2 Cd at 2.82 Å (of which 1 Cd is now 4.69 Å away), and lies 1.3 Å off the site, and one Te atom has moved 1.0 Å towards the defect's site.", "These energies put the crystal 4 meV per atom above its competing phases of other formulas, which is within the functional's error, so it is taken as level with them, which narrows the chemical potentials' range or fixes them."]}, "run_times": {"this_property": ["Our DFT code, r²SCAN single point, 2 runs (8 atoms): 7 s (36 k-points) and 10 s (147 k-points) on 4 vCPUs (AMD EPYC).", "Our DFT code, r²SCAN single point with band energies, 3 runs (8 atoms): from 8 s (36 k-points, bands at 3 k-points) to 14 s (36 k-points, bands at 39 k-points) on 4 vCPUs, summing to 34 s.", "Our DFT code, HSE06 single point (8 atoms, 75 k-points): 38 s on 16 vCPUs (AMD EPYC).", "Our DFT code, r²SCAN DFPT Γ-point phonons, permittivity and Born charges with their ground state (8 atoms, 5×5×5 k-mesh, 7×7×7 k-mesh for the density and further k-points of its own for the field's response): 1.8 min on 16 vCPUs (AMD EPYC).", "pydefect, finite-size charge corrections, 7 runs: 2 s each on 4 vCPUs, summing to 14 s.", "Its runs, timed or not, include those on the perfect crystal, and any on an element, but not those behind its hull of competing phases."]}}